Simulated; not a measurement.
{"formula": "CsLu7Se11", "space_group": "Cmce", "property": "the gap in a hybrid made for molecules, with unscreened exchange at long range", "method": {"name": "a long-range corrected hybrid, starting from the crystal as relaxed in r²SCAN+rVV10", "program": "dft", "settings": {"hybrid": "LC-wPBE"}, "run_in": "LC-ωPBE", "as_run": ["The DFT code calculated the crystal as relaxed in r²SCAN+rVV10, with no atom moved, in LC-ωPBE, which has no exact exchange at short range and 100% at long range, on PBE."], "in_general": "CAM-B3LYP (Yanai et al., 2004) and LC-ωPBE (Vydrov and Scuseria, 2006) lack a crystal's screening. Spin–orbit coupling and zero-point motion are left out. Allowing for those, in our tests CAM-B3LYP's gaps were 1 to 3 eV too wide in semiconductors and main-group oxides, and LC-ωPBE's 4 to 5, reaching 5 and 7 with partly filled d shells. CAM-B3LYP was within about 1 eV in alkali halides and alkaline-earth fluorides. The DFT code gives the levels and the moments. Our own scripts find the band edges, taking levels between the k-mesh's points from a like hybrid of shorter range."}, "notes": ["The DFT code calculated the crystal as relaxed in r²SCAN+rVV10, with no atom moved, in LC-ωPBE, which has no exact exchange at short range and 100% at long range, on PBE."], "values": {"band_gap_by_LC-ωPBE_in_eV": 6.78}, "structure": {"cell": {"a": 15.807, "b": 13.809, "c": 19.452}, "sites": [["Cs", "8f", 0, 0.0863, 0.094], ["Lu", "8c", 0.25, 0.25, 0], ["Lu", "8d", 0.375, 0, 0], ["Lu", "8f", 0, 0.0945, 0.675], ["Lu", "16g", 0.1266, 0.1741, 0.3284], ["Lu", "16g", 0.2458, 0.0817, 0.8404], ["Se", "8e", 0.25, 0.2597, 0.25], ["Se", "8f", 0, 0.0763, 0.4111], ["Se", "8f", 0, 0.2382, 0.2463], ["Se", "16g", 0.1243, 0.1639, 0.582], ["Se", "16g", 0.1261, 0.1702, 0.9174], ["Se", "16g", 0.1286, 0.0012, 0.7469], ["Se", "16g", 0.2471, 0.0858, 0.4171]], "relaxed_in": "r²SCAN+rVV10", "starting_structure": "a measured one from the Crystallography Open Database"}, "notes_on_the_results": {"notes": ["Band gap (LC-ωPBE): 6.78 eV, indirect, from Γ to the zone-boundary point k = (1, 0, 0). The least direct gap is 6.90 eV, at Γ. r²SCAN+rVV10's own gap is 1.77 eV, and its least direct gap is 1.89 eV. Here k is in the reciprocal axes of the conventional cell."]}, "run_times": {"this_calculation": ["LC-ωPBE single point (76 atoms, 4 k-points): 1.8 h on 32 vCPUs (AMD EPYC)."]}}